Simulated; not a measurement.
{"formula": "Cs3RbZn2F9", "space_group": "P-3m1", "property": "electric field gradients and quadrupole couplings", "method": {"name": "r²SCAN", "program": "dft", "known_error": "In our tests on 74 crystals, none a known magnet or with a U, 83 quadrupole couplings lay typically 10% from the measured ones, but small ones can be far off, and in four salts with nearly degenerate d orbitals Fe's Mössbauer splittings were mostly 1.6 to 3 times too large."}, "notes": ["The gradients are for atoms at rest. Vzz is the tensor's principal value of largest size. A coupling is the size of eQVzz/h, for the isotope's tabulated quadrupole moment Q (Stone, IAEA, INDC(NDS)-0833, 2021). A site's number counts its element's sites in the structure's order.", "The gradients are those of the magnetic state, whose order, uneven filling of the orbitals or slight distortion can give a site a gradient or an asymmetry that the structure's symmetry forbids. Where it makes a site's atoms differ, the largest is given. An NQR line leaves out the hyperfine field of that order, which would split it.", "The remaining notes are on the crystal's structure and ground state.", "Without a U, r²SCAN can turn an insulating oxide or halide with moments into a metal.", "r²SCAN can give a metal moments that are too large, or that the real one lacks, and can choose the wrong order."], "caution": "Some of these results are doubtful; see the notes after them.", "structure": {"cell": {"a": 6.213, "c": 7.902}, "sites": [["Cs", "1a", 0, 0, 0], ["Cs", "2d", "1/3", "2/3", 0.3331], ["Rb", "1b", 0, 0, 0.5], ["Zn", "2d", "1/3", "2/3", 0.8577], ["F", "3e", 0.5, 0, 0], ["F", "6i", 0.187, 0.813, 0.7151]], "relaxed_in": "r²SCAN", "starting_structure": "a calculated one from the Alexandria database"}, "values": {"sites": {"Cs1": {"Vzz_1e21_V_per_m2": 0.97, "asymmetry": 0.0, "isotope": "133Cs", "quadrupole_coupling_size_MHz": 0.081, "highest_NQR_line_MHz": 0.017}, "Cs2": {"Vzz_1e21_V_per_m2": 2.06, "asymmetry": 0.0, "isotope": "133Cs", "quadrupole_coupling_size_MHz": 0.171, "highest_NQR_line_MHz": 0.037}, "Rb": {"Vzz_1e21_V_per_m2": -5.56, "asymmetry": 0.0, "isotope": "87Rb", "quadrupole_coupling_size_MHz": 18.0, "highest_NQR_line_MHz": 8.98}, "Zn": {"Vzz_1e21_V_per_m2": 1.27, "asymmetry": 0.0, "Vzz_axis": "along c", "isotope": "67Zn", "quadrupole_coupling_size_MHz": 3.75, "highest_NQR_line_MHz": 1.12}, "F1": {"Vzz_1e21_V_per_m2": 14.7, "asymmetry": 0.05}, "F2": {"Vzz_1e21_V_per_m2": 10.1, "asymmetry": 0.02}}}, "ground_state": {"method": "r²SCAN", "program": "dft", "energy_above_hull_meV_per_atom": 27, "magnetic_order": "ferromagnetic", "kind_of_order_is_decided_in_this_method": false}, "notes_on_the_results": {"notes": ["At Cs1, Cs2, Rb, F1 and F2, a coarser mesh of k-points may change the gradient by up to a quarter, or by 0.04 × 10²¹ V/m² where it is small.", "The remaining notes are on the crystal's structure and ground state.", "The magnetic order is undecided, since a rougher run with opposed spins, which are slight within the atomic spheres, ended near or below parallel spins and wasn't followed up.", "The ground state's Fermi level lies about 0.2 eV below a gap of about 5.7 eV, with 1 hole between them for every 15 atoms."]}, "run_times": {"this_property": ["r²SCAN single point with electric field gradients, 2 runs (15 atoms, spin-polarised): 21 s (448 k-points) and 40 s (800 k-points) on 16 vCPUs (Intel Xeon)."]}}